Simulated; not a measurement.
{"formula": "CeHg2I8", "space_group": "C2/m", "property": "orbital make-up of the electronic states", "method": {"name": "r²SCAN+rVV10, with Löwdin's projections of the states", "program": "our DFT code", "known_error": "In our tests on 61 crystals, our DFT code and VASP agreed within 0.05 eV on a centre and 1 point on a share nine times in ten, but another choice of orbitals often changes a share by 10 to 60% of itself, and typically moves a centre by 0.1 eV, or by 0.3 for an early metal's d and 0.7 for a metal's p."}, "notes": ["Our DFT code projects the states on free atoms' orbitals, made orthogonal by Löwdin's method, and our own script averages over energy, so counts and shares are approximate.", "A shell's centre is the mean energy of the middle 80% of its filled states, over all its element's atoms, and its marks are the means around their 10% and 90% points. Its count includes its share of the bonds, so a formally empty shell has one too.", "The shares of the highest filled and the lowest empty state are means over any states that are degenerate with them. Those within 0.3 eV can differ, since a flatter band nearby can outweigh that state.", "The rest of the states lies in shells that aren't named, such as most elements' outer s, or in no orbital, as between the atoms. Most metals' empty p shells aren't projected on, so their neighbours' counts and shares take in part of that weight.", "The d shell of Ce is wide enough to take in part of the neighbours' states, so its weight in the filled states can be too high.", "These states are calculated without spin–orbit coupling, which would split Ce 4f, Hg 5d and I 5p.", "The remaining notes are on the crystal's structure and ground state.", "r²SCAN leaves the 4f electron of trivalent Ce at the Fermi level, which can make an insulator a metal. A partly filled 4f shell has several states in r²SCAN, and a calculation can end in one that is up to 0.1 eV per atom above the lowest.", "With spin–orbit coupling a gap in r²SCAN+rVV10 is usually too narrow, so it needn't be nearer the real one than the gap without."], "caution": "The crystal's structure or ground state is in some doubt; see the notes after the results.", "values": {"filled_shells": {"Ce 5d": {"electrons_per_atom": 2.1, "centre_eV": null, "lower_mark_eV": null, "upper_mark_eV": -1.2}, "Ce 4f": {"electrons_per_atom": 1.1, "centre_eV": -1.0, "lower_mark_eV": -1.8, "upper_mark_eV": -0.2}, "Hg 5d": {"electrons_per_atom": 10.0, "centre_eV": -6.38, "lower_mark_eV": -6.5, "upper_mark_eV": -5.7}, "I 5p": {"electrons_per_atom": 5.3, "centre_eV": -1.59, "lower_mark_eV": -3.4, "upper_mark_eV": -0.3}}, "shares_within_0.3_eV_of_the_valence_band_top_percent": {"I 5p": 92, "Ce 4f": 4, "Hg 5d": 2, "Ce 5d": 1, "the rest": 1}, "shares_within_0.3_eV_of_the_conduction_band_bottom_percent": {"Ce 4f": 94, "I 5p": 5}, "shares_of_the_highest_filled_state_percent": {"I 5p": 95, "Ce 4f": 3, "Hg 5d": 2}, "shares_of_the_lowest_empty_state_percent": {"Ce 4f": 99}}, "structure": {"cell": {"a": 15.203, "b": 8.604, "c": 7.013, "beta": 90.6}, "sites": [["Ce", "2a", 0, 0, 0], ["Hg", "4i", 0.1845, 0, 0.6245], ["I", "4i", 0.1759, 0, 0.2122], ["I", "4i", 0.3532, 0, 0.7352], ["I", "8j", 0.0742, 0.2532, 0.7465]], "relaxed_in": "r²SCAN+rVV10", "starting_structure": "a calculated one from the Alexandria database"}, "ground_state": {"method": "r²SCAN+rVV10", "program": "our DFT code", "energy_above_hull_meV_per_atom": 78, "magnetic_order": "none"}, "notes_on_the_results": {"notes": ["Part of Ce 5d lies far down, among the s bands, which pull its lower mark down to −11.1 eV, and can pull its centre too, which comes out at −3.18 eV, so neither is given as a value.", "Energies are from the valence-band top, and states are counted down to −12 eV, or −17 for Ce 5d, Hg 5d and I 5p. A shell may have gaps between its marks, so its centre is a mean and needn't be a level. Weight in a distant band can pull a mark far out, and the centre too.", "The remaining notes are on the crystal's structure and ground state.", "The crystal's relaxation moved far from the starting structure.", "In r²SCAN+rVV10, a gap as narrow as this crystal's is often half the real one, or less.", "Its Ce comes out tetravalent, with no moment, which is doubtful in a compound without N, O, F or Cl: in our tests Ce was trivalent in all 30 such compounds that had a gap and a measured structure, though most of their formulas ask for that. So the real crystal, if it exists, may have moments on Ce, and then a narrower gap or none, whatever the method's usual error."]}, "run_times": {"this_property": ["Our DFT code, r²SCAN+rVV10 single point with density of states (11 atoms, 4×4×4 k-mesh, 8×8×8 k-mesh for the density of states): 1.7 min on 16 vCPUs (Intel Xeon)."]}}